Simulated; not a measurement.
{"formula": "SrNb2O6", "space_group": "P2_1/c", "property": "point defect", "of": {"defect": "Sr vacancy"}, "method": {"name": "HSE06 supercell at one k-point, with the atoms held where r²SCAN left them after a search in PBEsol, and corrected for its size", "program": "VASP 6.6.1, with our DFT code for the band gap and the permittivities, and pydefect 0.10.1 for the correction", "known_error": "This sort of defect wasn't checked systematically, but donors' levels deeper than 0.1 eV were 0.3 eV from measured ones on average, and anion vacancies' 0.5 eV."}, "notes": ["Charges from +4 to −2 were calculated, in a supercell of 72 atoms whose images lie 9.5 Å apart. There, at one mean-value k-point, away from Γ, VASP relaxed 72 defect structures with PBEsol, and then, with r²SCAN, the best at each charge that the defect held. A relaxation stops, often at its first step in the second functional, once it is predicted to gain under 4 meV more in the first or 8 meV in the second, and that gain is counted. One that runs out of steps may have up to 50 meV left. The size correction (after Kumagai and Oba) uses a static permittivity of 16 to 51 by axis.", "At a charge of 0 or above, the vacancy's holes can bond the anions around it in many ways. So further starting structures brought those anions together, or moved one towards the empty site. The most promising new structures, if any, were also relaxed in r²SCAN, and count where it finds them clearly lower. A still lower one isn't ruled out.", "Each charge's spin was chosen at a k-point that splits degenerate levels, and in PBEsol unless another came close there, so a higher one may be the true one. Only the nearest neighbours are listed, so longer bonds may be left out.", "The remaining notes are on the crystal's structure and ground state.", "In a wide-gap oxide of Ti, V, Nb, Ta, Mo or W, the gap in r²SCAN is typically 0 to 15% below the measured edge of absorption, by our tests."], "caution": "Some of these results are doubtful; see the notes after them.", "values": {"host_band_gap_eV": 4.53, "stable_charges": null, "transition_levels": [{"charges": "+3/+2", "above_valence_band_eV": null, "below_conduction_band_eV": null}, {"charges": "+2/+1", "above_valence_band_eV": 1.27, "below_conduction_band_eV": 3.27}, {"charges": "+1/-2", "above_valence_band_eV": null, "below_conduction_band_eV": null}]}, "structure": {"cell": {"a": 7.717, "b": 5.601, "c": 11.046, "beta": 90.32}, "sites": [["Sr", "4e", 0.2499, 0.0352, 0.0391], ["Nb", "4e", 0.0122, 0.5258, 0.144], ["Nb", "4e", 0.4765, 0.0336, 0.3573], ["O", "4e", 0.0336, 0.7187, 0.9743], ["O", "4e", 0.0483, 0.6373, 0.712], ["O", "4e", 0.2486, 0.1408, 0.3711], ["O", "4e", 0.2508, 0.0328, 0.6462], ["O", "4e", 0.4491, 0.6421, 0.7129], ["O", "4e", 0.4668, 0.7195, 0.9743]], "relaxed_in": "r²SCAN", "starting_structure": "a measured one from the Crystallography Open Database"}, "ground_state": {"method": "r²SCAN", "program": "our DFT code", "energy_above_hull_meV_per_atom": 0, "magnetic_order": "none"}, "notes_on_the_results": {"notes": ["VASP then ran HSE06 on eight of the defect's structures and on the perfect cell, with the atoms held. Those are the states that were stable in r²SCAN or might become so, and the hybrid hasn't tested any other charge. The valence-band top is the perfect cell's highest level, moved by r²SCAN's step from its k-point to the true top, and the gap of 4.5 eV is HSE06's by our DFT code.", "The study in r²SCAN has these doubts. The closed shell at a charge of 0 came out unstable beside a stable open one, from whose structure it wasn't started. So a lower form or spin of it may have been missed, and its energy and levels aren't settled. With the Fermi level at the valence-band top, Nb on Sr's site and a distant vacancy of Nb together may cost less, so there this vacancy may turn into such a pair. The hybrid ran only on its structures, so a level beside a charge of 0 isn't settled here either.", "A hybrid can put a charge's structures and spins in another order than r²SCAN does, and tends to favour bonds between anions. So any other one that r²SCAN had relaxed was to be repeated too, if by r²SCAN's differences of energy it would come within 0.2 eV of being stable in HSE06, or within 0.8 eV where it has more such bonds than r²SCAN's choice. That added one run, at a charge of +2, but that changes none of the stable states.", "As the Fermi level rises through the gap, the defect's charge seems to go from +3 to +2, then +1, then −2. (+2/+1) lies 1.27 eV above the valence-band top and 3.27 eV below the conduction-band bottom. (+1/−2) isn't settled, and came out 1.57 eV above the valence-band top and 2.96 eV below the conduction-band bottom. It takes more than one electron at once (negative U), and there the charge 0 lies 0.23 eV higher and −1 lies 0.45 eV higher.", "At a charge of −2, its 8 nearest O (at first 2.54 to 2.69 Å away) move about 0.1 Å outwards. At a charge of +1, with one unpaired electron and 94% of the atoms' spin on two O, its 8 nearest O (at first 2.54 to 2.69 Å away) move by up to 0.3 Å outwards and 0.4 Å inwards, and two O have formed a bond of 1.33 Å. At a charge of +2, with two unpaired electrons and 94% of the atoms' spin on two O, one O atom nearby moves 2.7 Å, into the empty site, and then has 1 O at 1.24 Å. At a charge of +3, with one unpaired electron and 74% of the atoms' spin on two O, one O atom nearby moves 2.3 Å, into the empty site, and then has 2 O at 1.38 Å.", "At a charge of +2, HSE06 leaves a force of 1.8 eV/Å, net of any in the perfect cell, on an atom, so that state might gain up to some tenths of an eV by relaxing.", "The charge +2 is stable by only 0.08 eV, which is within this method's error, so it may not be stable at all. In such a compound of Nb, HSE06's gap may be too wide as well as too narrow, and the levels' depths err with it.", "At one or more charges, the potentials at the distant atoms, on which the correction for the supercell's size is aligned, disagree among themselves. So that correction is unusually uncertain there, and the values that it's likeliest to spoil aren't given."]}, "run_times": {"this_property": ["Our DFT code, r²SCAN single point, 2 runs (36 atoms): 22 s (24 k-points) and 54 s (90 k-points) on 4 vCPUs (Intel Xeon 6975P-C).", "Our DFT code, HSE06 single point (36 atoms, 18 k-points): 1.7 min on 16 vCPUs (AMD EPYC 9R45).", "Our DFT code, r²SCAN single point with band energies (36 atoms, 48 k-points, bands at 4 k-points): 35 s on 4 vCPUs (Intel Xeon 6975P-C).", "Our DFT code, r²SCAN DFPT Γ-point phonons, permittivity and Born charges with their ground state (36 atoms, 24 k-points, further k-points of its own for the field's response): 7 s on one H100 GPU.", "pydefect, finite-size charge corrections, 76 runs: 2 to 5 s each on 4 vCPUs, summing to 3.1 min.", "Its runs, timed or not, include those on the perfect crystal, and the semilocal search for the defect's structures."]}}